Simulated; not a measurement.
{"material": "amorphous H₅₀N₁₈Si₁₇C₁₅ at 1.943 g/cm³", "nominal_atomic_percent": {"C": 15.0, "H": 50.0, "N": 18.0, "Si": 17.0}, "how_its_cells_were_made": "Learned potentials (NEPs) cooled 6 melts of about 153 atoms (starting temperature 3700 to 4000 K) at 8.2 to 8.8 K/ps, at the stated density. Of several coolings of each, the amorphous one of lowest energy was annealed by the learned potential PET-MAD. The amorphous ones were 5 from NEP89 and 1 from the NEP fitted to PBEsol. VASP, in r²SCAN+rVV10 without spin, then relaxed each glass's atoms at 0 K. Springs hindered gas molecules from forming while it was hot. The density is an input. So fast a quench leaves far more dangling bonds than a real film has, and the composition may really crystallise or unmix.", "remarks": ["Some of these results are doubtful; see the notes after them."], "cell": "Number 5 of 5. One cell's values scatter about the glass's.", "atoms_in_the_cell": {"C": 23, "H": 76, "N": 28, "Si": 26}, "structure": {"method": "A learned potential's quench, last relaxed in r²SCAN+rVV10 by our DFT code.", "cubic_cell_side_angstrom": 10.803, "positions_angstrom": {"C": [[10.44, 6.61, 4.18], [5.13, 3.55, 0.36], [3.33, 9.58, 5.03], [9.35, 1.83, 4.87], [7.74, 10.29, 8.77], [9.21, 6.31, 3.37], [6.09, 1.99, 6.41], [0.74, 5.54, 4.09], [0.33, 9.93, 3.36], [1.96, 1.75, 4.8], [7.3, 7.88, 0.85], [4.35, 7.84, 7.18], [7.94, 2.06, 0.37], [4.94, 3.63, 4.05], [10.77, 4.08, 1.49], [0.06, 10.31, 7.14], [8.73, 5.45, 9.9], [0.89, 2.54, 8.1], [5.32, 7.64, 8.39], [1.38, 7.34, 6.36], [5.65, 4.74, 10.38], [7.92, 2.58, 1.8], [10.31, 2.38, 8.74]], "H": [[7.52, 8.95, 0.8], [9.22, 9.27, 4.82], [0.57, 9.49, 4.32], [0.08, 1.73, 1.47], [6.13, 8.37, 8.38], [10.16, 1.38, 9.11], [0.33, 10.18, 6.09], [8.48, 7.12, 3.45], [3.71, 10.11, 4.16], [1.07, 1.32, 5.26], [1.11, 5.49, 3.07], [6.26, 5.37, 0.23], [2.72, 1.87, 5.57], [8.48, 4.43, 9.64], [5.43, 3.0, 3.3], [8.28, 3.81, 5.59], [1.61, 8.26, 5.81], [4.66, 0.84, 4.67], [4.85, 5.37, 10.0], [7.5, 10.18, 9.83], [10.12, 9.64, 3.07], [7.57, 1.04, 0.31], [4.8, 7.71, 9.35], [7.04, 2.02, 6.96], [5.77, 3.34, 1.22], [0.29, 5.08, 1.21], [1.08, 1.79, 7.33], [5.76, 0.62, 1.26], [7.33, 2.66, 10.5], [3.2, 8.54, 4.75], [9.7, 8.2, 9.79], [7.8, 6.0, 9.9], [7.91, 3.67, 1.84], [10.2, 10.51, 9.65], [10.41, 4.21, 6.39], [9.46, 6.22, 2.31], [10.06, 2.45, 4.31], [9.18, 5.48, 0.09], [8.87, 9.26, 6.39], [0.81, 3.56, 1.96], [5.13, 2.63, 10.56], [8.73, 5.38, 3.69], [6.75, 5.7, 3.43], [8.37, 9.46, 8.47], [6.89, 7.58, 10.69], [8.95, 2.06, 10.78], [8.26, 0.43, 8.64], [4.02, 3.12, 4.36], [0.36, 0.21, 3.45], [2.37, 10.02, 5.28], [0.33, 4.55, 4.34], [5.71, 1.5, 9.03], [2.32, 1.08, 4.03], [8.25, 7.37, 1.0], [5.82, 6.66, 8.37], [2.49, 7.75, 3.39], [6.25, 4.47, 9.51], [5.42, 9.65, 9.93], [8.15, 10.76, 2.64], [9.95, 4.15, 2.19], [10.21, 3.08, 9.57], [0.1, 7.5, 3.74], [10.04, 0.21, 7.21], [9.49, 2.61, 8.05], [9.13, 10.4, 0.98], [9.55, 0.78, 4.67], [1.72, 2.72, 4.38], [10.61, 9.36, 7.6], [10.47, 3.55, 0.59], [8.78, 2.23, 2.36], [6.83, 10.3, 8.18], [0.92, 10.7, 7.67], [3.46, 2.02, 2.49], [8.34, 2.07, 4.56], [7.04, 2.24, 2.35], [9.48, 2.03, 5.93]], "N": [[2.91, 2.32, 1.7], [4.48, 7.95, 1.59], [6.11, 9.81, 5.96], [7.5, 4.46, 5.58], [10.46, 7.69, 9.35], [2.21, 4.52, 6.35], [4.06, 10.79, 7.7], [6.59, 6.94, 5.78], [2.81, 10.31, 1.6], [5.96, 6.02, 2.87], [3.12, 5.84, 8.49], [0.61, 9.12, 0.59], [2.6, 0.93, 9.93], [5.01, 4.89, 6.6], [3.41, 5.26, 1.94], [2.29, 8.79, 8.98], [2.35, 3.84, 10.35], [3.73, 6.26, 4.64], [3.7, 2.88, 8.1], [8.83, 8.68, 5.55], [1.99, 7.72, 2.51], [9.27, 6.4, 7.1], [6.67, 8.72, 3.51], [0.55, 5.25, 8.65], [1.97, 6.71, 0.0], [4.54, 9.93, 10.32], [0.52, 1.0, 0.95], [5.64, 10.6, 1.85]], "Si": [[9.92, 6.19, 8.71], [1.14, 8.11, 10.13], [6.09, 7.6, 2.23], [7.56, 5.71, 6.93], [4.47, 9.55, 6.5], [6.96, 8.47, 5.2], [3.3, 10.27, 9.19], [1.96, 5.38, 9.67], [4.35, 9.65, 1.18], [5.94, 3.73, 5.65], [2.11, 5.9, 5.3], [2.67, 7.46, 7.8], [6.05, 0.59, 5.15], [4.93, 6.53, 5.97], [0.79, 4.18, 7.28], [1.48, 9.28, 2.06], [3.41, 3.79, 0.94], [3.59, 4.5, 7.43], [2.38, 2.49, 9.18], [10.24, 7.16, 5.95], [2.25, 0.97, 0.85], [10.43, 10.5, 0.3], [4.47, 5.29, 3.35], [4.86, 1.59, 7.81], [6.79, 10.41, 3.1], [3.02, 6.87, 1.42]]}}, "density": {"method": "It's an input.", "g_per_cm3": 1.94}, "pressure": {"method": "The static pressure at that density, in r²SCAN+rVV10 by our DFT code.", "known_error": "It was within 1.5 GPa of VASP's in 19 films. It depends on the quench, and isn't a prediction of a deposited film's stress.", "gpa": 1.1}, "thermal_conductivity": {"method": "Calculated by the harmonic theory of Allen and Feldman, in r²SCAN+rVV10 without spin, by our plane-wave PAW DFT code. That relaxed the cell's atoms again at its volume, to 0.003 eV/Å, and found its force constants by perturbation theory, at 500 eV and the k-point (¼, ¼, ¼). They were interpolated to 4×4×4 wavevectors, with the long-ranged forces of the Born charges. A mode's diffusivity sums its couplings to the others by the heat flux, and we gave that sum's delta function a Gaussian's standard deviation of 1.8 meV, which is four spacings of the lower half of the modes. The modes have Bose–Einstein statistics, and the structure is frozen at every temperature. Anharmonicity, the long free paths of sound waves, any electrons' heat and a film's interfaces are left out.", "known_error": "It failed its check, and can read far too low. For 17 films of silicon nitride, silicon and carbon at room temperature, it gave a median 0.7 of the measured value, and 0.4 to 1.0 for eight in ten. It told them apart no better than one constant does. Hydrogenated silicon came out at a third of the measured value, and a bulk diamond-like carbon at under a tenth. Three carbon films read 0.8 to 1.5 at room temperature, and 0.4 to 0.9 at 100 K.", "at_300_k_w_per_m_k": 0.779, "along_x_y_and_z_at_300_k_w_per_m_k": [0.637, 0.94, 0.758], "by_temperature_w_per_m_k": {"100 K": 0.359, "150 K": 0.522, "200 K": 0.636, "250 K": 0.718, "300 K": 0.779, "400 K": 0.861, "500 K": 0.911, "600 K": 0.943}}, "dielectric_response": {"method": "Perturbation theory in r²SCAN+rVV10 by our DFT code, on a shifted 2×2×2 mesh, with the ions' part from the harmonic modes at Γ. One soft mode can dominate that part in a cell.", "known_error": "These weren't checked against measurements, and defect levels in a quenched cell's gap can inflate them. In 16 cells the electronic constant was a median 7% above that of a method in VASP, and the static one 11%.", "electronic_dielectric_constant": 3.47, "static_dielectric_constant": 5.23, "mean_born_charges_e": {"C": -0.57, "H": 0.03, "N": -2.2, "Si": 2.78}}, "notes_on_the_results": {"remarks": ["At this density 1 of the 6 melts ended with a large hole, or with no network that runs through the cell in all three directions, and is left out.", "The cells together hold free molecules, which a real film might lose: 6 C2H6, 17 CH4."]}, "run_times": ["r²SCAN+rVV10 relaxation, perturbation theory with a field and Allen–Feldman sums in our DFT code (153 atoms): 1,044 s on 16 vCPUs (AMD EPYC)."]}